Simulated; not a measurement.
{"formula": "Ca4MnF10", "space_group": "R-3m", "property": "orbital make-up of the electronic states", "method": {"name": "r²SCAN+U (U = 1.7 eV on Mn), with Löwdin's projections of the states", "program": "our DFT code", "known_error": "In our tests on eleven compounds of Cr to Ni, VASP's U, which acts on other orbitals than our DFT code's, gave the d states 1 to 9 points more of the valence edge, in one made the lowest empty state another band's, and moved the d states' centre up by up to 0.4 eV and the anion's p down by up to 0.6 in the five where those were compared, while another choice of orbitals often changes a share by 10 to 60% of itself."}, "notes": ["Our DFT code projects the states on free atoms' orbitals, made orthogonal by Löwdin's method, and our own script averages over energy, so counts and shares are approximate.", "A shell's centre is the mean energy of the middle 80% of its filled states, over all its element's atoms, and its marks are the means around their 10% and 90% points. Its count includes its share of the bonds, so a formally empty shell has one too.", "What a shell has below the lowest energy that is counted, as in the 2s bands of N, O and F, is left out, so its count can be short.", "Energies are from the valence-band top, and states are counted down to −12 eV. A shell may have gaps between its marks, so its centre is a mean and needn't be a level. Weight in a distant band can pull a mark far out, and the centre too.", "The U lowers the filled states of the shell that it acts on and raises the empty ones, so these figures depend on its size.", "The shares of the highest filled and the lowest empty state are means over any states that are degenerate with them. Those within 0.3 eV can differ, since a flatter band nearby can outweigh that state.", "The empty d shell of Ca is projected on for the shares, and not for the counts.", "The d shell of Ca is wide enough to take in part of the neighbours' states, so its weight in the filled states can be too high.", "The remaining notes are on the crystal's structure and ground state.", "In our tests on five chlorides and bromides, the gap in r²SCAN with a U was up to 1.5 eV too narrow. We have tested no fluoride, whose gap may be several eV too narrow.", "r²SCAN+U can choose the wrong magnetic order, or give one to a crystal that really has none."], "caution": "Some of these results are doubtful; see the notes after them.", "values": {"filled_shells": {"Mn 3d": {"electrons_per_atom": 5.1, "centre_eV": -1.29, "lower_mark_eV": -4.2, "upper_mark_eV": -0.1}, "F 2p": {"electrons_per_atom": 5.8, "centre_eV": -3.39, "lower_mark_eV": -4.4, "upper_mark_eV": -2.4}}, "shares_within_0.3_eV_of_the_valence_band_top_percent": {"Mn 3d": 68, "F 2p": 30, "Ca 3d": 1, "the rest": 1}, "shares_within_0.3_eV_of_the_conduction_band_bottom_percent": {"F 2p": 4, "Mn 3d": 1, "Ca 3d": 1, "the rest": 94}, "shares_of_the_highest_filled_state_percent": {"Mn 3d": 65, "F 2p": 34, "the rest": 1}, "shares_of_the_lowest_empty_state_percent": {"F 2p": 3, "Mn 3d": 1, "the rest": 96}}, "structure": {"cell": {"a": 3.817, "c": 46.475}, "sites": [["Ca", "6c", 0, 0, 0.2007], ["Ca", "6c", 0, 0, 0.3978], ["Mn", "3a", 0, 0, 0], ["F", "6c", 0, 0, 0.0472], ["F", "6c", 0, 0, 0.1498], ["F", "6c", 0, 0, 0.2517], ["F", "6c", 0, 0, 0.3479], ["F", "6c", 0, 0, 0.4488]], "relaxed_in": "r²SCAN+U (U = 1.7 eV on Mn)", "starting_structure": "a calculated one from the Alexandria database"}, "ground_state": {"method": "r²SCAN+U", "program": "our DFT code", "energy_above_hull_meV_per_atom": 11, "magnetic_order": "antiferromagnetic"}, "notes_on_the_results": {"notes": ["The rest of the states lies in shells that aren't named, such as most elements' outer s, or in no orbital, as between the atoms. At the conduction-band bottom it is so large that the named shells are a poor description. Most metals' empty p shells aren't projected on, so their neighbours' counts and shares take in part of that weight."]}, "run_times": {"this_property": ["Our DFT code, r²SCAN+U single point with density of states, 2 runs (30 atoms, 196 k-points, 2,025-point k-mesh for the density of states, spin-polarised): 5.2 to 7.1 min each on 16 vCPUs (AMD EPYC).", "Of these, the runs added for the analysis of the shells (methods run: r²SCAN+U) used 82 vCPU-minutes.", "Of these, the runs added for the analysis of the band edges (methods run: r²SCAN+U) used 1.9 vCPU-hours.", "A calculation may also rest on runs that weren't added for it."]}}